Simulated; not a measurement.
{"formula": "Cu2FeOCl2", "space_group": "Cmc2_1", "property": "magnetic ordering temperature, exchange couplings and magnons", "method": {"name": "r²SCAN linear response, with a classical Monte Carlo", "program": "The DFT code and UppASD 6.0.2"}, "notes": ["These values belong to the calculated collinear order, which may well not be the real one, and another order would have others.", "The spins are turned slightly, with all the electrons free to relax, and the energy is mapped on E = −Σ J e·e over pairs of unit vectors, so a positive J favours parallel spins.", "The response leaves out the U with which the crystal was relaxed.", "The Curie–Weiss temperature is much rougher than an ordering temperature, and can have the wrong sign where couplings compete.", "A coupling's neighbours are the number of such pairs that an atom of its first site has, on average.", "With the same couplings, quantum spins S would have mean-field and Curie–Weiss temperatures (S + 1)/S times as large as these classical ones.", "The remaining notes are on the crystal's structure and ground state.", "r²SCAN binds monovalent Cu in oxides too weakly against divalent Cu and the metal, by about 0.1 eV for each Cu atom in our test against measurement. So it makes Cu₂O unstable against CuO and Cu, though the real one is stable. r²SCAN binds monovalent Cu in halides too weakly against divalent Cu and the metal, by 0.3 to 0.5 eV for each Cu atom in our tests against measurement. So it makes the real CuCl, CuBr and CuI unstable, and halides with less Cu too stable.", "In our tests on five chlorides and bromides, the gap in r²SCAN with a U was up to 1.5 eV too narrow.", "r²SCAN+U can choose the wrong magnetic order, or give one to a crystal that really has none."], "caution": "Some of these results are doubtful; see the notes after them.", "structure": {"cell": {"a": 10.763, "b": 6.208, "c": 6.063}, "sites": [["Cu", "8b", 0.1207, 0.1959, 0], ["Fe", "4a", 0, 0.3973, 0.5132], ["O", "4a", 0, 0.3536, 0.8236], ["Cl", "8b", 0.1673, 0.1633, 0.3604]], "relaxed_in": "r²SCAN+U (U = 2.5 eV on Fe)", "starting_structure": "a calculated one from the Alexandria database"}, "values": {"neel_temperature_K": 34, "mean_field_temperature_K": 271, "curie_weiss_temperature_K": -252, "model_keeps_the_order": true, "magnon_bandwidth_meV": null, "mean_spins_with_what_they_induce_μB": {"Fe": 3.92}, "chief_couplings": [{"pair": "Fe–Fe", "distance_Å": 3.29, "neighbours": 2, "spins": "opposed", "J_meV": -34.0}, {"pair": "Fe–Fe", "distance_Å": 6.06, "neighbours": 2, "spins": "parallel", "J_meV": 0.6}, {"pair": "Fe–Fe", "distance_Å": 6.21, "neighbours": 2, "spins": "parallel", "J_meV": 0.33}, {"pair": "Fe–Fe", "distance_Å": 6.21, "neighbours": 4, "spins": "parallel", "J_meV": 0.14}]}, "ground_state": {"method": "r²SCAN+U", "program": "dft", "energy_above_hull_meV_per_atom": 140, "magnetic_order": "antiferromagnetic"}, "notes_on_the_results": {"notes": ["In this calculation it is an insulator.", "All of one atom's couplings add up to: Fe +69.8 meV. In such a sum each counts as positive where it favours this order. The model fades them out between 7 and 14 Å, and each sum is of the faded ones, though the chief couplings are given whole. In the model, parallel spins lie 67 meV per spin above this order, with the structure held.", "Cooled in UppASD, the model ends in another collinear order, 0.07 meV per spin below this order. That gain is only 0.2% of the cooled state's energy. In that state the Fe–Fe pairs at 6.21 Å that are parallel in this order have a mean cosine of −0.33, and the Fe–Fe pairs at 6.44 Å that are opposed in this order have a mean cosine of +1.00. It differs only in how its layers are stacked, so it counts as the same.", "In one direction its order has next to no stiffness, since its layers or chains are hardly coupled or since couplings cancel, and a lone layer or chain of such spins never quite orders. So the Monte Carlo's figure is only an estimate: the temperature at which the order spreads across the finite sample that was simulated, or across one of its layers. Whether and where the real crystal orders would depend on its anisotropy and on quantum fluctuations, which are left out.", "Since this order isn't stable in the model, it has no magnons.", "The response is on a k-mesh of 162 points, with a smearing of 0.05 eV.", "For Cr, Mn, Fe and Ni, r²SCAN's couplings are usually too strong (judging by Alaei et al., arXiv:2504.15764). Classical spins order too low, which partly hides that in the temperature."]}, "run_times": {"this_property": ["r²SCAN single point (12 atoms, 72 k-points, spin-polarised, light settings): 50 s on 4 vCPUs (Intel Xeon).", "r²SCAN single point with exchange couplings (12 atoms, 162 k-points, spin-polarised): 3.1 min on 16 vCPUs (Intel Xeon).", "UppASD, classical Heisenberg Monte Carlo temperature scan with the model's ground state (2 spins and 124 couplings per cell, supercells of some thousands of spins): 2.7 min on 2 vCPUs (AMD EPYC).", "UppASD, classical Heisenberg Monte Carlo temperature scan with the model's ground state, repeated with runs 16 times as long (2 spins and 124 couplings per cell, supercells of some thousands of spins): 7.5 min on 4 vCPUs (Intel Xeon).", "Together these used 88 vCPU-minutes."]}}